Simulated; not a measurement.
{"formula": "C12H6KN4O2S", "space_group": "P2_1/m", "property": "electronic permittivity and Born charges", "method": {"name": "HSE06 perturbation theory, with the ions held, on the structure from r²SCAN+rVV10, in its magnetic order", "program": "dft", "known_error": "In our tests of HSE06 on 15 magnetic insulators, beside four in which it gave no value or didn't finish, the electronic permittivity was typically 6% from the measured one, and no crystal's mean error was much over 10%, except in two compounds of Eu, whose values were 20 and 51% too high, but no tested crystal was molecular or hydrogen-bonded or was made of layers or chains."}, "notes": ["The indices and the reflectance, at normal incidence, hold well below the gap and above the vibrations, and the polarisability is by Clausius and Mossotti's relation. A single permittivity is a mean over directions, and the single index and the reflectance follow from the mean electronic permittivity. The principal indices are listed lowest first, and the birefringence is their spread.", "Tensors have x along a and y in the plane of a and b, and a Born tensor is that of the atom at its site's listed position, with a row for each direction of the field. An element's sites are numbered in the structure's order.", "The structure's stability wasn't tested in HSE06.", "The remaining notes are on the crystal's structure and ground state.", "r²SCAN+rVV10 can choose the wrong magnetic order, or give one to a crystal that really has none."], "caution": "Some of these results are doubtful; see the notes after them.", "structure": {"cell": {"a": 9.536, "b": 6.463, "c": 9.754, "beta": 108.87}, "sites": [["K", "2e", 0.1414, 0.25, 0.1311], ["C", "2e", 0.2419, 0.25, 0.53], ["C", "2e", 0.3177, 0.25, 0.6791], ["C", "2e", 0.458, 0.25, 0.4734], ["C", "2e", 0.4701, 0.25, 0.7252], ["C", "2e", 0.5114, 0.25, 0.1214], ["C", "2e", 0.5313, 0.25, 0.3625], ["C", "2e", 0.5439, 0.25, 0.6221], ["C", "2e", 0.6648, 0.25, 0.1506], ["C", "2e", 0.688, 0.25, 0.4029], ["C", "2e", 0.7018, 0.25, 0.6625], ["C", "2e", 0.7538, 0.25, 0.2936], ["C", "2e", 0.7738, 0.25, 0.5532], ["O", "4f", 0.0421, 0.0634, 0.8456], ["N", "2e", 0.309, 0.25, 0.4298], ["N", "2e", 0.4461, 0.25, 0.2229], ["N", "2e", 0.7954, 0.25, 0.7985], ["N", "2e", 0.9214, 0.25, 0.6052], ["H", "2e", 0.1217, 0.25, 0.492], ["H", "2e", 0.2558, 0.25, 0.7546], ["H", "2e", 0.4367, 0.25, 0.0101], ["H", "2e", 0.5358, 0.25, 0.8387], ["H", "2e", 0.7127, 0.25, 0.0638], ["H", "2e", 0.8734, 0.25, 0.3229], ["S", "2e", 0.9616, 0.25, 0.7813]], "relaxed_in": "r²SCAN+rVV10", "starting_structure": "a measured one from the Crystallography Open Database"}, "values": {"electronic_permittivity": 3.11, "refractive_index": 1.76, "principal_refractive_indices": [1.499, 1.867, 1.896], "birefringence": 0.397, "reflectance_below_the_gap": 0.076, "electronic_polarisability_Å3_per_formula_unit": 28.0, "electronic_permittivity_tensor": [[3.57, 0, 0.04], [0, 2.25, 0], [0.04, 0, 3.51]], "born_charges_e": [{"site": "K", "mean": 1.29, "tensor": [[1.08, 0, 0.39], [0, 1.2, 0], [0.15, 0, 1.58]]}, {"site": "C1", "mean": 0.12, "tensor": [[0.24, 0, 0.21], [0, 0.03, 0], [0.11, 0, 0.09]]}, {"site": "C2", "mean": -0.11, "tensor": [[-0.16, 0, -0.34], [0, -0.05, 0], [-0.08, 0, -0.12]]}, {"site": "C3", "mean": 0.21, "tensor": [[0.24, 0, -0.57], [0, 0.14, 0], [0.21, 0, 0.25]]}, {"site": "C4", "mean": 0.04, "tensor": [[-0.07, 0, -0.03], [0, -0.08, 0], [0.1, 0, 0.26]]}, {"site": "C5", "mean": 0.23, "tensor": [[0.2, 0, -0.05], [0, -0.06, 0], [0.31, 0, 0.56]]}, {"site": "C6", "mean": 0.19, "tensor": [[0.26, 0, 0.25], [0, 0.21, 0], [-0.64, 0, 0.11]]}, {"site": "C7", "mean": -0.06, "tensor": [[0.32, 0, 0.37], [0, 0.01, 0], [-0.39, 0, -0.5]]}, {"site": "C8", "mean": -0.18, "tensor": [[-0.11, 0, -0.15], [0, -0.17, 0], [-0.39, 0, -0.26]]}, {"site": "C9", "mean": -0.09, "tensor": [[-0.51, 0, -0.38], [0, 0.06, 0], [0.44, 0, 0.19]]}, {"site": "C10", "mean": 0.51, "tensor": [[0.02, 0, 0.49], [0, 0.11, 0], [0.79, 0, 1.39]]}, {"site": "C11", "mean": 0.14, "tensor": [[0.38, 0, 0.05], [0, -0.08, 0], [0.02, 0, 0.13]]}, {"site": "C12", "mean": 0.57, "tensor": [[1.52, 0, 0.85], [0, 0.19, 0], [0.4, 0, 0.01]]}, {"site": "O", "mean": -1.47, "tensor": [[-1.48, 0.64, -0.89], [0.24, -1.49, 0.34], [-0.61, 0.58, -1.45]]}, {"site": "N1", "mean": -0.55, "tensor": [[-0.68, 0, 0.05], [0, -0.45, 0], [-0.21, 0, -0.5]]}, {"site": "N2", "mean": -0.57, "tensor": [[-0.63, 0, -0.1], [0, -0.47, 0], [-0.02, 0, -0.6]]}, {"site": "N3", "mean": -1.31, "tensor": [[-1.42, 0, -0.4], [0, -0.7, 0], [-0.94, 0, -1.81]]}, {"site": "N4", "mean": -1.27, "tensor": [[-2.0, 0, -1.14], [0, -0.62, 0], [-0.31, 0, -1.19]]}, {"site": "H1", "mean": 0.15, "tensor": [[0.27, 0, -0.15], [0, 0.14, 0], [-0.03, 0, 0.04]]}, {"site": "H2", "mean": 0.15, "tensor": [[0.2, 0, 0.07], [0, 0.16, 0], [0.07, 0, 0.09]]}, {"site": "H3", "mean": 0.03, "tensor": [[0.08, 0, -0.03], [0, 0.14, 0], [-0.16, 0, -0.13]]}, {"site": "H4", "mean": 0.12, "tensor": [[0.1, 0, -0.03], [0, 0.14, 0], [-0.09, 0, 0.11]]}, {"site": "H5", "mean": 0.16, "tensor": [[0.12, 0, 0.05], [0, 0.19, 0], [0.09, 0, 0.16]]}, {"site": "H6", "mean": 0.13, "tensor": [[0.1, 0, -0.06], [0, 0.19, 0], [-0.03, 0, 0.09]]}, {"site": "S", "mean": 3.04, "tensor": [[3.38, 0, 2.45], [0, 2.75, 0], [1.84, 0, 2.98]]}]}, "ground_state": {"method": "r²SCAN+rVV10", "program": "dft", "energy_above_hull_meV_per_atom": 251, "magnetic_order": "ferromagnetic", "kind_of_order_is_decided_in_this_method": false}, "notes_on_the_results": {"notes": ["Light that passes straight through the layers has indices of 1.499 and 1.888, which differ by 0.389.", "Where the gap without exact exchange is narrow or closed, as it is here, HSE06's electronic permittivity can be far off.", "The remaining notes are on the crystal's structure and ground state.", "The magnetic order is undecided, since a rougher run with opposed spins, which are slight within the atomic spheres, ended near or below parallel spins and wasn't followed up.", "In r²SCAN+rVV10, a gap as narrow as this crystal's is often half the real one, or less."]}, "run_times": {"this_property": ["HSE06 single point (52 atoms, 12 k-points, spin-polarised): 2.8 min on 16 vCPUs (Intel Xeon).", "HSE06 DFPT permittivity and Born charges with their ground state (52 atoms, 12 k-points, further k-points of its own for the field's response, spin-polarised): 13 min on 32 vCPUs (Intel Xeon).", "Together these used 7.8 vCPU-hours."]}}